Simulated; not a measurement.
{"formula": "TlAg2TeBr8", "space_group": "P2/m", "property": "Bader charges", "method": {"name": "r²SCAN+rVV10, with Bader's analysis of the density", "program": "our DFT code", "known_error": "In our tests on over 100 crystals, our DFT code's and VASP's mean charges of an element differed by 0.01 e in the median, and by about 0.3 e at most, in perchlorates, where our DFT code's match a calculation with all the electrons."}, "notes": ["A Bader charge is not an oxidation state: in a salt it's usually smaller, and in an alloy it also counts how the atoms share the space.", "Our own script averages the atoms' charges, and gives any maximum of the density on a bond between two like atoms of a non-metal or metalloid to those atoms.", "Electrons between the atoms, as in an electride, count as an atom's unless the density has a maximum there.", "The values leave out spin–orbit coupling."], "caution": "The crystal's structure or ground state is in some doubt; see the notes after the results.", "values": {"mean_charges_e": {"Tl": 0.83, "Ag": 0.57, "Te": 1.37, "Br": -0.42}, "mean_basin_volumes_Å3": {"Tl": 26.3, "Ag": 19.7, "Te": 20.4, "Br": 35.2}}, "structure": {"cell": {"a": 6.417, "b": 8.546, "c": 6.752, "beta": 92.93}, "sites": [["Tl", "1a", 0, 0, 0], ["Ag", "2l", 0.5, 0.2482, 0.5], ["Te", "1b", 0, 0.5, 0], ["Br", "2m", 0.2899, 0, 0.3316], ["Br", "2n", 0.2579, 0.5, 0.3371], ["Br", "4o", 0.2442, 0.2787, 0.8329]], "relaxed_in": "r²SCAN+rVV10", "starting_structure": "a calculated one from the Alexandria database"}, "ground_state": {"method": "r²SCAN+rVV10", "program": "our DFT code", "energy_above_hull_meV_per_atom": 63, "magnetic_order": "none"}, "notes_on_the_results": {"notes": ["The remaining notes are on the crystal's structure and ground state.", "The crystal's relaxation moved far from the starting structure.", "The crystal's relaxation began in space group P-1 with 12 atoms in the primitive cell, and ended within 0.03 Å of the higher symmetry of space group P2/m.", "The ground state's Fermi level lies about 0.5 eV below a gap of about 0.5 eV, with 1 hole between them for every 12 atoms.", "In our runs, under 1% of the halogen-rich crystals that began from a measured structure were metals without moments. So the real crystal may distort, split its valences or take moments, and have a gap, though HSE06 seldom opened one in such a metal's own structure."]}, "run_times": {"this_property": ["Our DFT code, r²SCAN+rVV10 single point with Bader charges (12 atoms, 240 k-points): 42 s on 16 vCPUs (Intel Xeon)."]}}